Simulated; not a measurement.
{"formula": "Rb3Cr(OH)6", "space_group": "R-3c", "property": "orbital make-up of the electronic states", "method": {"name": "r²SCAN+U (U = 1 eV on Cr), with Löwdin's projections of the states", "program": "our DFT code", "known_error": "In our tests on eleven compounds of Cr to Ni, VASP's U, which acts on other orbitals than our DFT code's, gave the d states 1 to 9 points more of the valence edge, in one made the lowest empty state another band's, and moved the d states' centre up by up to 0.4 eV and the anion's p down by up to 0.6 in the five where those were compared, while another choice of orbitals often changes a share by 10 to 60% of itself."}, "notes": ["Our DFT code projects the states on free atoms' orbitals, made orthogonal by Löwdin's method, and our own script averages over energy, so counts and shares are approximate.", "A shell's centre is the mean energy of the middle 80% of its filled states, over all its element's atoms, and its marks are the means around their 10% and 90% points. Its count includes its share of the bonds, so a formally empty shell has one too.", "What a shell has below the lowest energy that is counted, as in the 2s bands of N, O and F, is left out, so its count can be short.", "Energies are from the valence-band top, and states are counted down to −12 eV, or −17 for Rb 4p. A shell may have gaps between its marks, so its centre is a mean and needn't be a level. Weight in a distant band can pull a mark far out, and the centre too.", "The U lowers the filled states of the shell that it acts on and raises the empty ones, so these figures depend on its size.", "The shares of the highest filled and the lowest empty state are means over any states that are degenerate with them. Those within 0.3 eV can differ, since a flatter band nearby can outweigh that state.", "These states are calculated without spin–orbit coupling, which would split Rb 4p.", "The remaining notes are on the crystal's structure and ground state.", "In our tests on oxides, the gap in r²SCAN with a U missed measured ones by 0.5 eV on average, and was about as often too wide as too narrow.", "r²SCAN+U can choose the wrong magnetic order, or give one to a crystal that really has none."], "caution": "Some of these results are doubtful; see the notes after them.", "structure": {"cell": {"a": 11.123, "c": 11.375}, "sites": [["Rb", "18e", 0.3731, 0, 0.25], ["Cr", "6b", 0, 0, 0], ["O", "36f", 0.0087, 0.1506, 0.3948], ["H", "36f", 0.0552, 0.1447, 0.3255]], "relaxed_in": "r²SCAN+U (U = 1 eV on Cr)", "starting_structure": "a calculated one from the Materials Project"}, "values": {"filled_shells": {"Rb 4p": {"electrons_per_atom": 6.0, "centre_eV": -9.86, "lower_mark_eV": -10.1, "upper_mark_eV": -9.5}, "Cr 3d": {"electrons_per_atom": 4.1, "centre_eV": -1.59, "lower_mark_eV": -4.8, "upper_mark_eV": 0.0}, "O 2p": {"electrons_per_atom": 5.1, "centre_eV": -3.06, "lower_mark_eV": -6.0, "upper_mark_eV": -1.3}, "H 1s": {"electrons_per_atom": 0.3, "centre_eV": -5.8, "lower_mark_eV": -6.7, "upper_mark_eV": -4.3}}, "shares_within_0.3_eV_of_the_valence_band_top_percent": {"Cr 3d": 62, "O 2p": 33, "H 1s": 2, "the rest": 4}, "shares_within_0.3_eV_of_the_conduction_band_bottom_percent": {"H 1s": 14, "O 2p": 9, "Cr 3d": 2, "the rest": 76}, "shares_of_the_highest_filled_state_percent": {"Cr 3d": 60, "O 2p": 35, "H 1s": 1, "the rest": 4}, "shares_of_the_lowest_empty_state_percent": {"H 1s": 12, "O 2p": 6, "Cr 3d": 1, "the rest": 80}}, "ground_state": {"method": "r²SCAN+U", "program": "our DFT code", "energy_above_hull_meV_per_atom": 0, "magnetic_order": "antiferromagnetic"}, "notes_on_the_results": {"notes": ["The highest energy at which Rb 4p holds most of the states is −9.50 eV, and the next band begins 2.65 eV above that.", "The rest of the states lies in shells that aren't named, such as most elements' outer s, or in no orbital, as between the atoms. At the conduction-band bottom it is so large that the named shells are a poor description. Most metals' empty p shells aren't projected on, so their neighbours' counts and shares take in part of that weight.", "The remaining notes are on the crystal's structure and ground state.", "Learned potentials relaxed some other structures of this formula and put them higher, and DFT didn't calculate them, so one may still be lower."]}, "run_times": {"this_property": ["Our DFT code, r²SCAN+U single point with density of states (32 atoms, 4×4×4 k-mesh, 8×8×8 k-mesh for the density of states, spin-polarised): 84 s on 16 vCPUs (AMD EPYC)."]}}